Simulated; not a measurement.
{"formula": "Ta6RhPd", "space_group": "Pm-3", "property": "electric field gradients and quadrupole couplings", "method": {"name": "r²SCAN", "program": "dft", "known_error": "In our tests on 74 crystals, 83 quadrupole couplings of various elements lay typically 10% from the measured ones, and within 25% four times in five, though small ones can be far off."}, "notes": ["The gradients are for atoms at rest. Vzz is the tensor's principal value of largest size. A coupling is the size of eQVzz/h, for the isotope's tabulated quadrupole moment Q (Stone, IAEA, INDC(NDS)-0833, 2021).", "Spin–orbit coupling is left out, which can move the gradients at and beside Ta. In our tests it moved some heavy elements' by next to nothing, and Bi's in Bi₂Se₃ by over half."], "values": {"sites": {"Ta": {"Vzz_1e21_V_per_m2": 17.9, "asymmetry": 0.37, "Vzz_axis": "along ⟨100⟩ (towards a neighbouring Ta)", "isotope": "181Ta", "quadrupole_coupling_size_MHz": 1375, "highest_NQR_line_MHz": 290}, "Rh": {"Vzz_1e21_V_per_m2": 0.0}, "Pd": {"Vzz_1e21_V_per_m2": 0.0}}}, "structure": {"cell": {"a": 5.15}, "sites": [["Ta", "6f", 0.2489, 0, 0.5], ["Rh", "1a", 0, 0, 0], ["Pd", "1b", 0.5, 0.5, 0.5]], "relaxed_in": "r²SCAN", "starting_structure": "a guess, made by putting other elements into a known structure and scaling its cell"}, "ground_state": {"method": "r²SCAN", "program": "dft", "energy_above_hull_meV_per_atom": 21, "magnetic_order": "none"}, "notes_on_the_results": {"notes": ["By Löwdin's projections, Ta's d orbitals hold 4.09 electrons, and dxy + dx²−y² − (dxz + dyz)/2 − dz² is −0.37, with z along the axis of Vzz. These counts move charge from anions to cations, so they compare only between sites with like neighbours, and to about 0.03 electron. A positive imbalance makes Vzz more positive, but uneven p orbitals, which aren't counted, often outweigh it."]}, "run_times": {"this_property": ["r²SCAN single point with electric field gradients (8 atoms, 2,662 k-points): 9 s on 16 vCPUs (AMD EPYC).", "r²SCAN single point with electric field gradients (8 atoms, 1,372 k-points): 20 s on 4 vCPUs (AMD EPYC).", "r²SCAN single point (8 atoms, 686 k-points): 15 s on 4 vCPUs (Intel Xeon).", "Together these used 4.7 vCPU-minutes."]}}